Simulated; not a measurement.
{"formula": "Sc2Ag2Al", "space_group": "Cmmm", "property": "Bader charges", "method": {"name": "r²SCAN, with Bader's analysis of the density", "program": "our DFT code", "known_error": "In our tests on over 100 crystals, our DFT code's and VASP's mean charges of an element differed by 0.01 e in the median, and by about 0.3 e at most, in perchlorates, where our DFT code's match a calculation with all the electrons."}, "notes": ["A Bader charge is not an oxidation state: in a salt it's usually smaller, and in an alloy it also counts how the atoms share the space.", "Our own script averages the atoms' charges, and gives any maximum of the density on a bond between two like atoms of a non-metal or metalloid to those atoms.", "Electrons between the atoms, as in an electride, count as an atom's unless the density has a maximum there."], "caution": "The crystal's structure or ground state is in some doubt; see the notes after the results.", "values": {"mean_charges_e": {"Sc": 1.42, "Ag": -1.1, "Al": -0.65}, "mean_basin_volumes_Å3": {"Sc": 12.6, "Ag": 23.8, "Al": 23.7}}, "structure": {"cell": {"a": 4.395, "b": 13.981, "c": 3.143}, "sites": [["Sc", "4i", 0, 0.1116, 0], ["Ag", "4j", 0, 0.3068, 0.5], ["Al", "2c", 0.5, 0, 0.5]], "relaxed_in": "r²SCAN", "starting_structure": "a calculated one from the Alexandria database"}, "ground_state": {"method": "r²SCAN", "program": "our DFT code", "energy_above_hull_meV_per_atom": 73, "magnetic_order": "ferromagnetic", "kind_of_order_is_decided_in_this_method": false}, "notes_on_the_results": {"notes": ["The remaining notes are on the crystal's structure and ground state.", "The magnetic order is undecided, since the lowest states are too close to rank with confidence. DFT often gives a metal weak moments that the real one lacks, so this one's may not be real."]}, "run_times": {"this_property": ["Our DFT code, r²SCAN single point with Bader charges (5 atoms, 936 k-points, spin-polarised): 54 s on 4 vCPUs (AMD EPYC)."]}}